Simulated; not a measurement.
{"formula": "CdInCrS4", "space_group": "Imma", "property": "Bader charges", "method": {"name": "r²SCAN, with Bader's analysis of the density", "program": "our DFT code", "known_error": "In our tests on over 100 crystals, our DFT code's and VASP's mean charges of an element differed by 0.01 e in the median, and by about 0.3 e at most, in perchlorates, where our DFT code's match a calculation with all the electrons."}, "notes": ["A Bader charge is not an oxidation state: in a salt it's usually smaller, and in an alloy it also counts how the atoms share the space.", "Our own script averages the atoms' charges, and gives any maximum of the density on a bond between two like atoms of a non-metal or metalloid to those atoms.", "The remaining notes are on the crystal's structure and ground state.", "r²SCAN can choose the wrong magnetic order, or give one to a crystal that really has none."], "caution": "The crystal's structure or ground state is in some doubt; see the notes after the results.", "values": {"mean_charges_e": {"Cd": 0.96, "In": 1.46, "Cr": 1.45, "S": -0.97}, "mean_basin_volumes_Å3": {"Cd": 20.7, "In": 14.9, "Cr": 10.1, "S": 25.9}}, "structure": {"cell": {"a": 7.408, "b": 7.521, "c": 10.71}, "sites": [["Cd", "4e", 0, 0.25, 0.6264], ["In", "4a", 0, 0, 0], ["Cr", "4c", 0.25, 0.25, 0.25], ["S", "8h", 0, 0.0342, 0.2453], ["S", "8i", 0.2379, 0.25, 0.0227]], "relaxed_in": "r²SCAN", "starting_structure": "a calculated one from the Materials Project"}, "ground_state": {"method": "r²SCAN", "program": "our DFT code", "energy_above_hull_meV_per_atom": 24, "magnetic_order": "antiferromagnetic"}, "notes_on_the_results": {"notes": ["The remaining notes are on the crystal's structure and ground state.", "Without a U, the gap in r²SCAN of a compound with moments on an open d shell can be several times too narrow."]}, "run_times": {"this_property": ["Our DFT code, r²SCAN single point with Bader charges (28 atoms, 64 k-points, spin-polarised): 46 s on 16 vCPUs (Intel Xeon)."]}}